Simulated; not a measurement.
{"formula": "CoTaSe2", "space_group": "P2_1/c", "property": "Bader charges", "method": {"name": "r²SCAN+rVV10, with Bader's analysis of the density", "program": "our DFT code", "known_error": "In our tests on over 100 crystals, our DFT code's and VASP's mean charges of an element differed by 0.01 e in the median, and by about 0.3 e at most, in perchlorates, where our DFT code's match a calculation with all the electrons."}, "notes": ["A Bader charge is not an oxidation state: in a salt it's usually smaller, and in an alloy it also counts how the atoms share the space.", "Our own script averages the atoms' charges, and gives any maximum of the density on a bond between two like atoms of a non-metal or metalloid to those atoms.", "Electrons between the atoms, as in an electride, count as an atom's unless the density has a maximum there.", "The values leave out spin–orbit coupling.", "The remaining notes are on the crystal's structure and ground state.", "r²SCAN+rVV10 can give a metal moments that are too large, or that the real one lacks, and can choose the wrong order.", "r²SCAN puts the magnetic metals Cr, Fe and Co too low in energy beside many of their compounds, so this crystal's energy above the hull may be too high."], "caution": "The crystal's structure or ground state is in some doubt; see the notes after the results.", "values": {"mean_charges_e": {"Co": 0.02, "Ta": 1.42, "Se": -0.72}, "mean_basin_volumes_Å3": {"Co": 11.5, "Ta": 13.6, "Se": 26.3}}, "structure": {"cell": {"a": 7.607, "b": 6.063, "c": 7.632, "beta": 117.92}, "sites": [["Co", "4e", 0.1175, 0.151, 0.0593], ["Ta", "4e", 0.026, 0.5263, 0.8204], ["Se", "4e", 0.2207, 0.7526, 0.1472], ["Se", "4e", 0.3145, 0.2516, 0.4046]], "relaxed_in": "r²SCAN+rVV10", "starting_structure": "a calculated one from the Alexandria database"}, "ground_state": {"method": "r²SCAN+rVV10", "program": "our DFT code", "energy_above_hull_meV_per_atom": 137, "magnetic_order": "antiferromagnetic"}, "notes_on_the_results": {"notes": ["The remaining notes are on the crystal's structure and ground state.", "The ground state's bands, in r²SCAN+rVV10, touch or overlap only slightly, and that functional can close a real gap."]}, "run_times": {"this_property": ["Our DFT code, r²SCAN+rVV10 single point with Bader charges (16 atoms, 336 k-points, spin-polarised): 15 min on 16 vCPUs (Intel Xeon)."]}}